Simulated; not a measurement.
{"formula": "FePt6In", "space_group": "P4/mmm", "property": "Bader charges", "method": {"name": "r²SCAN, with Bader's analysis of the density", "program": "our DFT code", "known_error": "In our tests on over 100 crystals, our DFT code's and VASP's mean charges of an element differed by 0.01 e in the median, and by about 0.3 e at most, in perchlorates, where our DFT code's match a calculation with all the electrons."}, "notes": ["Sites are numbered by element in the order of the structure's list, and are given only where an element's atoms differ by 0.05 e or more.", "A Bader charge is not an oxidation state: in a salt it's usually smaller, and in an alloy it also counts how the atoms share the space.", "Our own script averages the atoms' charges, and gives any maximum of the density on a bond between two like atoms of a non-metal or metalloid to those atoms.", "Electrons between the atoms, as in an electride, count as an atom's unless the density has a maximum there.", "The values leave out spin–orbit coupling.", "The remaining notes are on the crystal's structure and ground state.", "r²SCAN can give a metal moments that are too large, or that the real one lacks, and can choose the wrong order."], "caution": "The crystal's structure or ground state is in some doubt; see the notes after the results.", "structure": {"cell": {"a": 3.945, "c": 7.928}, "sites": [["Fe", "1a", 0, 0, 0], ["Pt", "1c", 0.5, 0.5, 0], ["Pt", "1d", 0.5, 0.5, 0.5], ["Pt", "4i", 0, 0.5, 0.2385], ["In", "1b", 0, 0, 0.5]], "relaxed_in": "r²SCAN", "starting_structure": "a calculated one from the Alexandria database"}, "values": {"mean_charges_e": {"Fe": 1.08, "Pt": -0.37, "In": 1.12}, "charges_of_unlike_sites_e": {"Pt1": -0.29, "Pt2": -0.44, "Pt3": -0.37}, "mean_basin_volumes_Å3": {"Fe": 9.5, "Pt": 16.9, "In": 12.8}}, "ground_state": {"method": "r²SCAN", "program": "our DFT code", "energy_above_hull_meV_per_atom": 0, "magnetic_order": "antiferromagnetic", "kind_of_order_is_decided_in_this_method": false}, "notes_on_the_results": {"notes": ["The remaining notes are on the crystal's structure and ground state.", "The magnetic order is undecided, since the lowest states are too close to rank with confidence."]}, "run_times": {"this_property": ["Our DFT code, r²SCAN single point with Bader charges (16 atoms, 400 k-points, spin-polarised): 50 s on 16 vCPUs (AMD EPYC)."]}}